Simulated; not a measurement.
{"formula": "NaCrVO5", "space_group": "C2/c", "property": "band gap", "method": {"name": "HSE06, without phonons or spin–orbit coupling", "program": "dft", "known_error": "In our tests on 44 magnetic insulators of 3d metals, HSE06 missed the measured gap, mostly an edge of absorption, by 0.7 eV on average, and was usually too wide."}, "notes": ["Whether the gap is direct is judged in the zone of the magnetic cell, which is twice as large as the crystal's primitive cell and folds its bands.", "HSE06 can hold up moments and open a false gap in a compound that is really a metal, as many with one d electron or a mixed valence are.", "The remaining notes are on the crystal's structure and ground state.", "r²SCAN+U can choose the wrong magnetic order, or give one to a crystal that really has none."], "structure": {"cell": {"a": 6.715, "b": 8.782, "c": 6.964, "beta": 113.37}, "sites": [["Na", "4e", 0, 0.3228, 0.25], ["Cr", "4a", 0, 0, 0], ["V", "4e", 0, 0.6794, 0.25], ["O", "4e", 0, 0.0513, 0.25], ["O", "8f", 0.0969, 0.2075, 0.6058], ["O", "8f", 0.198, 0.4382, 0.9115]], "relaxed_in": "r²SCAN+U (U = 1 eV on Cr and 1 eV on V)", "starting_structure": "a calculated one from the Alexandria database"}, "values": {"band_gap_eV": 1.54, "gap_type": "indirect", "least_direct_gap_eV": 1.68, "sizes_of_the_largest_moments_within_atomic_spheres_μB": {"Cr": 1.74, "O": 0.21}}, "ground_state": {"method": "r²SCAN+U", "program": "dft", "energy_above_hull_meV_per_atom": 36, "band_gap_eV": 0.13, "magnetic_order": "antiferromagnetic"}, "run_times": {"this_property": ["HSE06 single point with band energies, 6 runs (32 atoms, 24 k-points, spin-polarised): from 3.6 min to 4.4 min (both of those: bands at 15 k-points) on 16 vCPUs (Intel Xeon), summing to 24 min."]}}